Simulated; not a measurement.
{"formula": "Ga2GeTe4", "space_group": "I-4", "property": "second-order optical susceptibility", "method": {"name": "r²SCAN perturbation theory to third order, for the electrons at low frequency with the ions held, on the structure from r²SCAN+rVV10", "program": "The DFT code, with our own scripts for the figures over directions", "known_error": "The error of these figures isn't known, since our tests against measurement counted no such run."}, "notes": ["The response has local fields but no excitons, and keeps r²SCAN's own gap, which is about 0.3 eV on its k-mesh, though a mesh can miss the band edges.", "The values leave out spin–orbit coupling."], "caution": "Some of these results are doubtful; see the notes after them.", "structure": {"cell": {"a": 6.429, "c": 11.164}, "sites": [["Ga", "2a", 0, 0, 0], ["Ga", "2c", 0, 0.5, 0.25], ["Ge", "2b", 0, 0, 0.5], ["Te", "8g", 0.2245, 0.2378, 0.8591]], "relaxed_in": "r²SCAN+rVV10", "starting_structure": "a calculated one from the Open Quantum Materials Database"}, "values": {"powder_d_pm_per_V": null, "largest_d_with_pump_and_harmonic_polarised_alike_pm_per_V": null}, "ground_state": {"method": "r²SCAN+rVV10", "program": "dft", "energy_above_hull_meV_per_atom": 109, "magnetic_order": "none"}, "notes_on_the_results": {"notes": ["This run failed a check, so its figures are only in these notes, as calculated, and aren't given as values. In r²SCAN+rVV10 the gap is only 0.28 eV, under our limit of 0.3 eV, below which a response of third order may be far off.", "d = χ⁽²⁾/2 in pm/V, with x, y and z along a, b and c: d₃₁ = +84.2, d₁₄ = +28.7, and symmetry gives the rest.", "Kurtz and Perry's root mean square over orientations, as for a powder, is 75.2 pm/V. With the pump and its harmonic polarised alike, d reaches 103 pm/V, at θ = 55° from z and φ = 9° from x.", "The electrons' refractive index at low frequency is 3.506 for light polarised across c and 3.162 along it. Miller's ratio, the powder's d over the cube of the mean susceptibility of 10.5, is 0.065 pm/V. The run bounds its own numerical error at 0.05 pm/V in an entry of d.", "The remaining notes are on the crystal's structure and ground state.", "In a separate calculation of its elastic constants at 0 K, a strain lowered the structure's energy, so it came out mechanically unstable. These values are for it undistorted.", "In r²SCAN+rVV10, a gap as narrow as this crystal's is often half the real one, or less."]}, "run_times": {"this_property": ["r²SCAN DFPT Raman tensors and χ⁽²⁾ with their ground state (7 atoms, 4×4×4 k-mesh, 6×6×6 k-mesh for the density and further k-points of its own for the field's response): 6.3 min on 16 vCPUs (Intel Xeon)."]}}